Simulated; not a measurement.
{"formula": "Gd2IrPb", "space_group": "P4/mmm", "property": "electric field gradients and quadrupole couplings", "method": {"name": "r²SCAN", "program": "dft", "known_error": "These runs use the DFT code's usual PAW data, as the ground state did."}, "notes": ["The gradients are for atoms at rest. Vzz is the tensor's principal value of largest size. A coupling is the size of eQVzz/h, for the isotope's tabulated quadrupole moment Q (Stone, IAEA, INDC(NDS)-0833, 2021).", "Spin–orbit coupling is left out, which can move the gradients at and beside Gd, Ir and Pb. In our tests it moved some heavy elements' by next to nothing, and Bi's in Bi₂Se₃ by over half.", "The gradient at Gd is less sure than the known error says: in our tests on three metals, Gd's was 0.4 to 1.6 times the measured one.", "We haven't compared a gradient at Pb with measurement, so the known error doesn't cover it.", "The gradients are those of the magnetic state, whose order, uneven filling of the orbitals or slight distortion can give a site a gradient or an asymmetry that the structure's symmetry forbids. Where it makes a site's atoms differ, the largest is given. An NQR line leaves out the hyperfine field of that order, which would split it.", "The remaining notes are on the crystal's structure and ground state.", "r²SCAN can give a metal moments that are too large, or that the real one lacks, and can choose the wrong order."], "caution": "Some of these results are doubtful; see the notes after them.", "values": {"sites": {"Gd": {"Vzz_1e21_V_per_m2": -2.35, "asymmetry": 0.0, "isotope": "155Gd", "quadrupole_coupling_size_MHz": 72.1, "highest_NQR_line_MHz": 36.0}, "Ir": {"Vzz_1e21_V_per_m2": 4.88, "asymmetry": 0.0, "Vzz_axis": "along c", "isotope": "191Ir", "quadrupole_coupling_size_MHz": 96.3, "highest_NQR_line_MHz": 48.1}, "Pb": {"Vzz_1e21_V_per_m2": -40.7, "asymmetry": 0.0}}}, "structure": {"cell": {"a": 3.434, "c": 8.334}, "sites": [["Gd", "2g", 0, 0, 0.2075], ["Ir", "1c", 0.5, 0.5, 0], ["Pb", "1d", 0.5, 0.5, 0.5]], "relaxed_in": "r²SCAN", "starting_structure": "a calculated one from the Alexandria database"}, "ground_state": {"method": "r²SCAN", "program": "dft", "energy_above_hull_meV_per_atom": 59, "magnetic_order": "antiferromagnetic", "kind_of_order_is_decided_in_this_method": false}, "notes_on_the_results": {"notes": ["By Löwdin's projections in the DFT code, Ir's d orbitals hold 8.07 electrons, and dxy + dx²−y² − (dxz + dyz)/2 − dz² is −0.13, with z along the axis of Vzz. These counts move charge from anions to cations, so they compare only between sites with like neighbours, and to about 0.03 electron. A positive imbalance makes Vzz more positive, but uneven p orbitals, which aren't counted, often outweigh it.", "The gradient at Ir is less sure than the known error says.", "At Gd and Pb, a coarser mesh of k-points may change the gradient by up to a quarter, or by 0.04 × 10²¹ V/m² where it is small."]}, "run_times": {"this_property": ["r²SCAN single point with electric field gradients (8 atoms, 2,028 k-points, spin-polarised): 63 s on 16 vCPUs (Intel Xeon).", "r²SCAN single point with electric field gradients on a coarser k-mesh as a check (8 atoms, 1,014 k-points, spin-polarised): 66 s on 4 vCPUs (Intel Xeon).", "r²SCAN single point (8 atoms, 1,152 k-points, spin-polarised): 79 s on 16 vCPUs (Intel Xeon).", "Together these used 42 vCPU-minutes."]}}